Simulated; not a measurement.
{"material": "amorphous Zr₅₄Si₄₆ oxynitride with 13% N", "family": "amorphous high-κ oxides", "design": {"base": "Zr", "second": "Si", "second_percent": 46, "third": null, "third_percent": 0, "fourth": null, "fourth_percent": 0, "nitrogen": 13}, "nominal_atomic_percent": {"N": 8.48, "O": 56.77, "Si": 15.98, "Zr": 18.76}, "method": "One cell of this glass, which learned potentials quenched from the melt and DFT then relaxed. One cell's values scatter about the glass's. Springs kept the hot anions from pairing. So fast a quench leaves more disorder than a real glass has, and the composition may really crystallise or unmix. VASP then calculated the cells in r²SCAN+rVV10 at one k-point, without spin. A cell counts as relaxed if no force is over 0.15 eV/Å. A learned potential proposes how the ions follow a strain or a field, and directions in which it slides are pinned. That can leave one cell's modulus a fifth too high. The moduli are Voigt's averages, an upper bound. Neighbours are counted within 1.32 times the cation's usual distance to its three nearest anions, and their means are over the cations. The mean bond length averages each kind of bond's median. The formation energy is from the elements' crystals and molecules, whose runs had their own cutoff and k-meshes, with no correction. The electrons' responses are plain r²SCAN's. The spectrum is of independent electrons on a finer mesh, with the empty bands raised by HSE06's shift. Tauc's line is fitted where α is 30,000 to 200,000 per cm, and no gap is given where it ends well below the cells' lowest transitions. The index is at 633 nm, from ε∞ in a finite field, with that spectrum's dispersion.", "check_against_measurements": {"summary": "Against measurements on dense films and bulk glasses of oxides and oxynitrides, this method's mean error, and its root-mean-square error in a change, were: density 1% low and 5% (45 cases); Young's modulus 18% low and 21% (29 cases); index 1% high and 3% (34 cases); dielectric constant κ 3% low and 37% (76 cases); Tauc gap 13% low and 23% (31 cases, and 1 with no value). Over amorphous materials of all sorts, they were 1% high and 2% for 50 bond lengths, and 1% high and 13% for 53 coordination numbers. No formation energy or thermal conductivity was compared.", "properties": {"density": {"bar": "met", "least_change_taken_as_resolved": "12%"}, "Young's modulus": {"bar": "missed, with an error in a change of 21% (23% among films), against a bar of 11% and 64% for predicting no change", "least_change_taken_as_resolved": "26%"}, "refractive index": {"bar": "missed, with an error in a change of 4.1% among films, against a bar of 3.5% and 19% for predicting no change", "least_change_taken_as_resolved": "7%"}, "dielectric constant κ": {"bar": "missed, with an error in a change of 37% (45% among films), against a bar of 15% and 90% for predicting no change", "least_change_taken_as_resolved": "57%"}, "Tauc gap": {"bar": "missed, with an error in a change of 23%, against a bar of 9% and 39% for predicting no change", "least_change_taken_as_resolved": "26%"}, "mean bond length": {"bar": "missed, with an error in a change of 2.7% among films, against a bar of 2% and 22% for predicting no change", "least_change_taken_as_resolved": "4%"}, "mean coordination number": {"bar": "missed, with an error in a change of 13% (15% among films), against a bar of 10% and 69% for predicting no change", "least_change_taken_as_resolved": "17%"}}}, "known_limit": "In the comparison with measurements, five of nine films with much La or Zr had a calculated κ of 1.6 to 1.8 times the measured one, though two of LaLuO₃ had a third too little. So a rise in κ that comes from adding either may not be real.", "atoms_in_the_cell": {"N": 8, "O": 56, "Si": 16, "Zr": 18}, "density_g_per_cm3": 4.012, "youngs_modulus_gpa": 106.472, "mean_coordination": 5.147, "mean_bond_length_angstrom": 1.952, "formation_energy_ev_per_atom": -3.029, "static_dielectric_constant": 12.137, "refractive_index": 1.935, "tauc_gap_ev": 4.314, "bulk_modulus_gpa": 95.2, "shear_modulus_gpa": 40.527, "electronic_dielectric_constant": 3.624, "hse06_gap_between_levels_at_gamma_ev": 4.444, "failures": [], "structure_from_the_learned_potential": {"cubic_cell_side_angstrom": 10.877, "positions_angstrom": {"N": [[2.065, 6.481, 1.089], [0.435, 7.182, 9.88], [4.986, 9.661, 1.316], [1.113, 1.142, 2.665], [9.673, 1.181, 10.103], [4.3, 9.142, 6.411], [7.405, 10.376, 6.426], [4.692, 6.412, 2.023]], "O": [[3.044, 0.288, 8.346], [10.015, 6.961, 4.938], [0.841, 1.891, 8.045], [3.783, 10.663, 3.488], [4.6, 2.355, 4.339], [7.358, 2.374, 6.611], [6.266, 5.293, 4.08], [1.298, 3.079, 5.625], [2.065, 1.102, 0.049], [10.302, 7.115, 2.215], [8.266, 10.102, 8.938], [5.36, 8.609, 3.898], [8.038, 6.516, 9.48], [5.077, 1.014, 6.958], [9.809, 3.27, 6.682], [7.686, 10.043, 0.471], [3.48, 2.16, 1.773], [6.412, 8.114, 8.219], [10.308, 9.656, 10.741], [1.252, 3.446, 1.002], [6.04, 7.84, 10.706], [4.87, 4.712, 6.314], [2.161, 9.026, 10.761], [5.491, 10.288, 9.762], [1.16, 9.516, 8.559], [3.368, 7.414, 9.544], [3.236, 4.206, 3.449], [9.777, 5.025, 0.499], [3.205, 2.857, 7.392], [2.3, 4.885, 9.114], [7.356, 5.662, 1.707], [10.786, 5.801, 7.273], [8.098, 3.71, 8.682], [2.405, 8.476, 2.517], [8.278, 3.271, 1.24], [10.025, 0.697, 4.393], [5.416, 5.819, 9.015], [7.586, 4.982, 6.408], [5.532, 3.792, 2.175], [2.102, 7.561, 7.6], [7.448, 2.332, 3.998], [5.861, 7.018, 5.924], [2.326, 5.221, 6.472], [1.791, 0.356, 5.61], [1.01, 5.807, 3.933], [9.412, 8.457, 7.362], [5.927, 1.434, 0.915], [10.072, 0.093, 7.231], [3.423, 7.044, 4.835], [0.068, 9.742, 2.679], [9.195, 0.748, 1.916], [6.385, 0.081, 3.387], [10.781, 4.042, 9.337], [1.41, 8.777, 5.271], [4.58, 2.059, 9.437], [9.431, 4.894, 3.17]], "Si": [[6.503, 6.966, 9.325], [5.154, 9.95, 3.009], [3.977, 1.595, 8.019], [6.202, 5.453, 5.684], [10.447, 0.441, 2.839], [4.723, 7.972, 5.251], [4.288, 3.066, 2.893], [8.97, 10.511, 10.38], [8.789, 9.981, 7.358], [10.305, 6.222, 3.553], [1.811, 2.013, 1.438], [8.723, 4.79, 1.714], [1.787, 8.116, 9.311], [5.947, 5.394, 2.482], [8.241, 3.611, 7.064], [6.207, 9.467, 0.134]], "Zr": [[0.724, 0.49, 9.417], [1.904, 10.146, 3.716], [9.734, 6.947, 8.55], [2.841, 6.242, 2.997], [0.994, 5.196, 10.814], [6.535, 1.165, 5.349], [9.209, 3.178, 10.178], [3.271, 3.567, 5.516], [5.826, 9.88, 7.645], [0.605, 8.312, 1.138], [4.346, 0.838, 0.07], [0.945, 3.952, 7.593], [1.003, 6.849, 5.801], [3.822, 7.791, 0.7], [0.012, 1.475, 5.986], [7.424, 1.588, 2.242], [2.393, 9.731, 6.861], [3.624, 5.923, 8.074]]}}, "structure_relaxed_by_dft": {"cubic_cell_side_angstrom": 10.865, "positions_angstrom": {"N": [[2.078, 6.485, 1.072], [0.446, 7.169, 9.87], [4.976, 9.636, 1.315], [1.102, 1.145, 2.691], [9.655, 1.214, 10.083], [4.319, 9.148, 6.416], [7.443, 10.354, 6.411], [4.666, 6.384, 2.019]], "O": [[3.019, 0.314, 8.356], [10.038, 7.008, 4.912], [0.825, 1.936, 8.062], [3.777, 10.661, 3.482], [4.618, 2.347, 4.318], [7.273, 2.407, 6.581], [6.263, 5.277, 4.065], [1.291, 3.087, 5.637], [2.032, 1.09, 0.06], [10.303, 7.088, 2.188], [8.253, 10.11, 8.918], [5.335, 8.586, 3.884], [8.032, 6.462, 9.538], [5.078, 0.972, 6.961], [9.769, 3.253, 6.673], [7.675, 10.037, 0.461], [3.459, 2.161, 1.765], [6.45, 8.075, 8.214], [10.309, 9.681, 10.708], [1.218, 3.431, 0.996], [6.031, 7.819, 10.701], [4.871, 4.706, 6.3], [2.175, 9.016, 10.75], [5.477, 10.256, 9.746], [1.183, 9.497, 8.546], [3.386, 7.415, 9.516], [3.235, 4.201, 3.436], [9.772, 5.021, 0.519], [3.23, 2.857, 7.387], [2.293, 4.872, 9.104], [7.345, 5.68, 1.698], [10.785, 5.812, 7.227], [8.043, 3.714, 8.658], [2.392, 8.457, 2.514], [8.24, 3.28, 1.238], [10.011, 0.646, 4.416], [5.413, 5.788, 9.016], [7.591, 5.006, 6.389], [5.534, 3.784, 2.152], [2.124, 7.54, 7.585], [7.466, 2.304, 3.989], [5.843, 7.012, 5.911], [2.337, 5.213, 6.458], [1.814, 0.39, 5.61], [1.003, 5.764, 3.929], [9.445, 8.428, 7.4], [5.879, 1.406, 0.943], [10.121, 0.08, 7.265], [3.388, 7.051, 4.846], [0.069, 9.724, 2.669], [9.19, 0.743, 1.907], [6.384, 0.06, 3.372], [10.695, 4.145, 9.298], [1.417, 8.802, 5.287], [4.612, 2.039, 9.439], [9.4, 4.894, 3.19]], "Si": [[6.506, 6.93, 9.333], [5.141, 9.932, 3.0], [3.995, 1.593, 8.016], [6.197, 5.45, 5.667], [10.427, 0.432, 2.854], [4.7, 7.971, 5.252], [4.286, 3.06, 2.876], [8.956, 10.53, 10.364], [8.823, 9.956, 7.352], [10.3, 6.216, 3.547], [1.789, 2.001, 1.448], [8.705, 4.794, 1.724], [1.796, 8.102, 9.292], [5.936, 5.389, 2.47], [8.203, 3.611, 7.038], [6.195, 9.451, 0.135]], "Zr": [[0.696, 0.489, 9.39], [1.902, 10.142, 3.727], [9.724, 6.883, 8.564], [2.824, 6.245, 2.984], [0.991, 5.177, 10.805], [6.521, 1.144, 5.326], [9.16, 3.209, 10.158], [3.275, 3.559, 5.505], [5.879, 9.854, 7.65], [0.599, 8.329, 1.136], [4.301, 0.821, 0.073], [0.935, 3.973, 7.58], [1.027, 6.856, 5.789], [3.824, 7.771, 0.68], [0.02, 1.486, 5.984], [7.415, 1.582, 2.224], [2.404, 9.745, 6.863], [3.629, 5.907, 8.059]]}}, "run_times": ["melt and quench on the learned potential PET-MAD-S 1.6 (with VASP's single points, to correct its pressure), 6 runs (95 to 106 atoms): 4,956 to 6,791 s each on 4 vCPUs (AMD EPYC).", "r²SCAN+rVV10 relaxation in VASP, 6 runs (95 to 106 atoms): 185 to 439 s each on 16 vCPUs (AMD EPYC, Intel Xeon).", "r²SCAN response to a field in VASP, 4 runs (95 to 98 atoms): 809 to 1,829 s each on 16 vCPUs (AMD EPYC, Intel Xeon).", "r²SCAN+rVV10 force constants in VASP, 4 runs (95 to 98 atoms): 314 to 504 s each on 16 vCPUs (AMD EPYC, Intel Xeon).", "r²SCAN+rVV10 elastic constants in VASP, 6 runs (95 to 106 atoms): 431 to 699 s each on 16 vCPUs (AMD EPYC, Intel Xeon).", "HSE06 levels in VASP, 4 runs (95 to 98 atoms): 116 to 235 s each on 16 vCPUs (AMD EPYC).", "r²SCAN optical spectrum in VASP, 4 runs (95 to 98 atoms): 285 to 632 s each on 16 vCPUs (AMD EPYC, Intel Xeon)."]}